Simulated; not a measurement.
{"formula": "ScZrTi2N4", "space_group": "P2/m", "property": "plasma frequency and Fermi velocity", "method": {"name": "r²SCAN", "program": "The DFT code and BoltzTraP2 26.3.1", "known_error": "In our tests on 28 metals, its plasma frequencies missed the measured ones by 13% in the median and were mostly too high, most of all in the magnets Fe and FeSn, at 1.7 and 2.6 times the measured."}, "notes": ["BoltzTraP2 interpolated the bands from 13982 irreducible k-points. The sums over the Fermi surface are at 300 K, without spin–orbit coupling. The plasma frequency is Drude's, unscreened. All electrons are taken to have one mean free path λ, which isn't calculated. Correlations that make electrons heavier are left out."], "structure": {"cell": {"a": 5.366, "b": 3.103, "c": 5.374, "beta": 109.4}, "sites": [["Sc", "1a", 0, 0, 0], ["Zr", "1f", 0, 0.5, 0.5], ["Ti", "1e", 0.5, 0.5, 0], ["Ti", "1g", 0.5, 0, 0.5], ["N", "2m", 0.2643, 0, 0.757], ["N", "2n", 0.2632, 0.5, 0.2528]], "relaxed_in": "r²SCAN", "starting_structure": "a calculated one from the Alexandria database"}, "values": {"plasma_frequency_eV": 5.94, "rms_fermi_velocity_1e5_m_per_s": 6.24, "resistivity_times_mean_free_path_1e-16_ohm_m2": 9.19, "lowest_plasma_frequency_eV": 5.86, "highest_plasma_frequency_eV": 6.0, "resistivity_times_mean_free_path_along_best_axis_1e-16_ohm_m2": 8.98, "resistivity_times_mean_free_path_along_worst_axis_1e-16_ohm_m2": 9.33}, "ground_state": {"method": "r²SCAN", "program": "dft", "energy_above_hull_meV_per_atom": 42, "magnetic_order": "none"}, "notes_on_the_results": {"notes": ["The plasma frequency is 6.00 eV at 13° from [10−1], 5.96 along b and 5.86 at 13° from [101], with a root mean square of 5.94. On their own k-mesh, these sums have 0.37 states per eV and atom at the Fermi level.", "The resistivity times λ is 8.98 × 10⁻¹⁶ Ω m² at 16° from a, 9.26 along b and 9.33 at 16° from the normal to the ab plane, with a harmonic mean of 9.19."]}, "run_times": {"this_property": ["r²SCAN single point with band energies, 15 runs (8 atoms, 540 k-points): from 6 s (bands at 241 k-points) to 24 s (bands at 2,431 k-points) on 16 vCPUs (AMD EPYC), summing to 3.8 min.", "BoltzTraP2, band interpolation and Boltzmann transport, 3 runs (8 atoms, 4 bands): from 7 s (241 irreducible k-points) to 21 s (1,744 irreducible k-points) on 4 vCPUs (AMD EPYC), summing to 38 s.", "BoltzTraP2, band interpolation and Boltzmann transport, 2 runs (8 atoms, 4 bands): 50 s (4,862 irreducible k-points) and 10 min (13,982 irreducible k-points) on 32 vCPUs.", "Together these used 6.9 vCPU-hours."]}}